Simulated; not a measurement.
{"formula": "MoSeS", "space_group": "P-6m2", "property": "Pockels effect", "method": {"name": "r²SCAN perturbation theory for χ⁽²⁾, the Raman tensors and the Born charges, and r²SCAN+rVV10 finite displacements for the vibrations at Γ, in a clamped cell at 0 K and at low optical frequency", "program": "The DFT code, with our own scripts for combining those by Veithen, Gonze and Ghosez's formula", "known_error": "In our tests on three crystals whose gaps in r²SCAN are under 1.5 eV, CdSe's r was 0.9 times the measured one, GaAs's 1.4 times, and CuCl's had the wrong sign."}, "notes": ["r is in Voigt's notation, with x along a and z along c. Symmetry gives the entries that aren't listed, and all change sign in the inverted crystal.", "Each largest value is over all polarisations of the light and directions of the field. The field's sense, which isn't given, is the one that makes r positive, and its parts' signs follow that.", "A field E changes the refractive index n by −n³rE/2."], "caution": "The crystal's structure or ground state is in some doubt; see the notes after the results.", "values": {"largest_r_pm_per_V": 0.18, "largest_n3r_pm_per_V": 11.3, "largest_n3r_over_the_permittivity_along_the_field_pm_per_V": 0.72, "of_the_largest_r": {"light_polarised": "along a", "field": "at θ = 90° from z and φ = 90° from x", "electrons_part_pm_per_V": 0.18, "ions_part_pm_per_V": 0.0, "clamped_permittivity_along_the_field": 15.8, "vibrations_that_give_most": [{"frequency_cm-1": 292, "part_pm_per_V": -0.05, "kinetic_energy": "62% on Mo and 38% on Se"}, {"frequency_cm-1": 372, "part_pm_per_V": 0.05, "kinetic_energy": "60% on S and 40% on Mo"}]}, "of_the_largest_n3r_over_the_permittivity": {"light_polarised": "along a", "field": "at θ = 56° from z and φ = 90° from x", "refractive_index": 3.94, "r_pm_per_V": 0.15, "electrons_part_pm_per_V": 0.15, "ions_part_pm_per_V": 0.0, "clamped_permittivity_along_the_field": 12.8, "vibrations_that_give_most": [{"frequency_cm-1": 292, "part_pm_per_V": -0.05, "kinetic_energy": "62% on Mo and 38% on Se"}, {"frequency_cm-1": 372, "part_pm_per_V": 0.04, "kinetic_energy": "60% on S and 40% on Mo"}]}, "r_pm_per_V": {"r22": 0.18}, "electrons_parts_pm_per_V": {"r22": 0.18}, "ions_parts_pm_per_V": {"r22": 0.0}, "refractive_indices_for_light_polarised": {"across c": 3.94, "along c": 2.524}}, "structure": {"cell": {"a": 3.237, "c": 12.767}, "sites": [["Mo", "1a", 0, 0, 0], ["Mo", "1d", "1/3", "2/3", 0.5], ["Se", "2g", 0, 0, 0.3683], ["S", "2h", "1/3", "2/3", 0.1203]], "relaxed_in": "r²SCAN+rVV10", "starting_structure": "a calculated one from the Materials Project"}, "ground_state": {"method": "r²SCAN+rVV10", "program": "dft", "energy_above_hull_meV_per_atom": 13, "magnetic_order": "none"}, "notes_on_the_results": {"notes": ["The electrons' response keeps r²SCAN's own gap, which is about 0.9 eV on its k-mesh, though a mesh can miss the band edges. The cell is clamped, as above its acoustic resonances, so the part that a piezoelectric strain adds is left out.", "The product n³r is largest for about the same light and field as r.", "The remaining notes are on the crystal's structure and ground state.", "The crystal's relaxation moved far from the starting structure.", "The crystal's relaxation began in space group Amm2 with 6 atoms in the primitive cell, and ended within 0.03 Å of the higher symmetry of space group P-6m2.", "At its size, the gap in r²SCAN+rVV10 is typically 20 to 40% too narrow, by our tests, and can be under half the real one."]}, "run_times": {"this_property": ["r²SCAN DFPT Raman tensors and χ⁽²⁾ with their ground state (6 atoms, 98 k-points, 676-point k-mesh for the density and further k-points of its own for the field's response): 3.8 min on 16 vCPUs (AMD EPYC).", "r²SCAN+rVV10 finite-difference Γ-point phonons with their ground state (6 atoms, 200 k-points): 51 s on 16 vCPUs (AMD EPYC).", "r²SCAN DFPT permittivity and Born charges with their ground state (6 atoms, 200 k-points, further k-points of its own for the field's response): 27 s on 16 vCPUs (AMD EPYC).", "Together these used 82 vCPU-minutes."]}}